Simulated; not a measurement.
{"formula": "Na2Cd3Br8", "space_group": "C2/m", "property": "refractive index and optical absorption", "method": {"name": "r²SCAN+rVV10 by independent particles, moved to HSE06's gap, without excitons, local fields, phonons or spin–orbit coupling", "program": "dft", "known_error": "In our tests on 54 crystals with direct gaps over 1.2 eV, it missed the refractive index measured below the gap by 3% on average, while Abbe numbers were about a quarter too high, and absorption near the edge was often only half the measured."}, "notes": ["The onsets rest on HSE06's gap, which is too narrow in such halides, and leave out excitons, which lower a real edge and so take back part of that error. In our tests on five, that gap lay from 1.5 eV under the measured edge of absorption to 0.3 above it.", "The remaining notes are on the crystal's structure and ground state.", "The gap of a halide in r²SCAN+rVV10 is typically 25 to 35% too narrow, by our tests."], "caution": "Some of these results are doubtful; see the notes after them.", "structure": {"cell": {"a": 13.271, "b": 8.131, "c": 6.944, "beta": 91.53}, "sites": [["Na", "4i", 0.2743, 0, 0.9815], ["Cd", "2a", 0, 0, 0], ["Cd", "4h", 0, 0.2572, 0.5], ["Br", "4i", 0.117, 0, 0.3379], ["Br", "4i", 0.3784, 0, 0.6312], ["Br", "8j", 0.1208, 0.2348, 0.8344]], "relaxed_in": "r²SCAN+rVV10", "starting_structure": "a calculated one from the Alexandria database"}, "values": {"refractive_index_at_long_wavelengths": 1.89, "electronic_permittivity": 3.57, "refractive_index_at_589_nm": 1.94, "refractive_index_at_589_nm_by_polarisation": {"at 9° from a": 1.93, "nearly perpendicular to the ab plane": 1.94, "along b": 1.95}, "birefringence_at_long_wavelengths": 0.017, "birefringence_at_589_nm": 0.019, "abbe_number": 26, "onset_of_direct_absorption_at_1_per_μm_eV": 4.2, "onset_above_band_gap_eV": 0.17, "onset_of_direct_absorption_at_10_per_μm_eV": 5.01, "direct_absorption_at_589_nm_per_μm": 0, "efficiency_of_an_ideal_solar_cell_0.5_μm_thick_by_direct_absorption_percent": 0.0}, "ground_state": {"method": "r²SCAN+rVV10", "program": "dft", "energy_above_hull_meV_per_atom": 30, "magnetic_order": "none"}, "notes_on_the_results": {"notes": ["Every transition is moved up by 0.60 eV, which makes the least direct gap 4.08 eV, as in HSE06. The band gap in HSE06 is 4.02 eV, and without phonons nothing is absorbed between the two.", "The transition across r²SCAN+rVV10's least direct gap, at Γ, is forbidden or nearly so: its Kane energy 2|p|²/m is under 0.01 eV. The first transition at that point whose mean Kane energy is 1 eV or more lies 0.11 eV higher.", "Some polarisation reaches 1 per μm at 4.15 eV, and at 4.28 eV all of them do, a spread of 0.13 eV. The first polarisation lies at 35° from a and the last along b, 90° apart.", "Up to 11 eV, the mean ε₂, smoothed by 0.1 eV, has a peak of 6.2 at 7.6 eV.", "Spin–orbit coupling, which is left out, narrows the least direct gap by 0.11 eV, and may move the onsets by as much.", "The remaining notes are on the crystal's structure and ground state.", "The crystal's relaxation moved far from the starting structure."]}, "run_times": {"this_property": ["HSE06 single point with band energies (13 atoms, 18 k-points, bands at 5 k-points): 28 s on 16 vCPUs (Intel Xeon).", "r²SCAN+rVV10 single point with independent-particle optics (13 atoms, 50 k-points, 134 bands, k·p interpolation between the k-points): 78 s on 4 vCPUs (Intel Xeon).", "r²SCAN+rVV10 single point with independent-particle optics (13 atoms, 50 k-points, 1 k-point for the optics, 29 empty bands): 36 s on 4 vCPUs (Intel Xeon).", "Together these used 15 vCPU-minutes."]}}